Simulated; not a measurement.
{"formula": "NaBeAs", "space_group": "P6_3/mmc", "property": "relaxed structure and formation energy", "method": {"name": "r²SCAN", "program": "our DFT code", "known_error": "On compounds other than oxides and halides in our tests, it missed measured formation enthalpies by 0.06 eV per atom and volumes by 1.6% on average. Its competing phases and elements may have used any of our builds. Put on one zero, their energies agreed within 0.13 meV per atom in nine of ten, but about one magnetic run in fifty ended in another state."}, "notes": ["A learned potential took the relaxation's first steps, and DFT finished it. No distortion of lower symmetry was looked for, except any that an order of spins or orbitals brings, so the crystal may be unstable against one.", "The hull is built from a list of measured and predicted phases of these elements, in the same method. Most of those were relaxed by a learned potential and then loosely by DFT, which in a few left the potential's cell as it was.", "The formation energy is relative to bcc Na, hcp Be and black As (not its usual form).", "The gap in r²SCAN is typically 20 to 30% too narrow, by our tests."], "values": {"formation_energy_eV_per_atom": -0.533, "energy_above_hull_meV_per_atom": 0, "cohesive_energy_eV_per_atom": 3.12, "band_gap_eV": 1.66, "gap_is_direct": false, "least_direct_gap_eV": 1.97, "density_g_per_cm3": 3.17, "volume_Å3_per_atom": 18.66, "magnetic_order": "none", "dimensions_of_bonding": 3, "is_polar": false, "nearest_neighbours_Å": {"Be–As": 2.2, "Na–Be": 3.13}, "neighbours": {"Na": "6 Be at 3.13 Å, 6 As at 3.13 Å and 6 Na at 3.81 Å", "Be": "3 As at 2.20 Å and 6 Na at 3.13 Å [BeAs₃ trigonal plane]", "As": "3 Be at 2.20 Å and 6 Na at 3.13 Å [AsBe₃Na₆ tricapped trigonal prism]"}, "shortest_distances_of_other_pairs_Å": {"Be–Be": 3.81}, "lowest_mixture_of_other_formulas": [{"formula": "NaBe4As3", "space_group": "P6_3/mmc", "share_of_atoms": 0.533, "formation_energy_eV_per_atom": -0.326, "structure_is_by_analogy": true}, {"formula": "Na4BeAs2", "space_group": "R-3m", "share_of_atoms": 0.467, "formation_energy_eV_per_atom": -0.528, "structure_is_by_analogy": true}], "energy_above_that_mixture_meV_per_atom": -112}, "measured": ["Measured at an unlisted temperature: a = 3.820 Å and c = 8.948 Å (Zeitschrift für Naturforschung B 32, 1133, 1977; COD 7221253). The relaxed volume is 1.0% smaller.", "Measured: density 3.16 g/cm³ (Ni2In type, directly measured density).", "Measured: volume 18.85 Å³/atom (diffraction)."], "structure": {"cell": {"a": 3.814, "c": 8.888}, "sites": [["Na", "2a", 0, 0, 0], ["Be", "2c", "1/3", "2/3", 0.25], ["As", "2d", "1/3", "2/3", 0.75]], "relaxed_in": "r²SCAN", "before_relaxation": {"source": "a measured one from the Crystallography Open Database", "space_group": "P6_3/mmc", "cell": {"a": 3.82, "c": 8.948}, "sites": [["Na", "2a", 0, 0, 0], ["Be", "2c", "1/3", "2/3", 0.25], ["As", "2d", "1/3", "2/3", 0.75]]}}, "notes_on_the_results": {"notes": ["Through its 6 As, Na shares faces with 2 Na, edges with 6 Na and 6 Be, and corners with 12 Na (Na–As–Na 139°) and 6 Be. Through its 3 As, Be shares edges with 6 Na, and corners with 6 Na and 6 Be (Be–As–Be 120°).", "An estimate puts this formula's other structure higher. It rests on a stored DFT result in VASP's r²SCAN, shifted by a fit to the scale of our DFT code's r²SCAN. Only the shift depends on a structure that a learned potential relaxed. The nearest is in space group P4/nmm, and is estimated to lie about 20 meV per atom higher.", "The relaxed crystal is itself among the listed phases, one from the Materials Project, and the Materials Project or the COD lists a sample in its space group.", "No moments survive from a start with parallel spins.", "The band gap is indirect, from Γ to a point near k = (0.5, 0, 0.23). The least direct gap lies at Γ. Here k is in the reciprocal axes of the conventional cell."]}, "run_times": {"relaxation_and_ground_state": ["Our DFT code, r²SCAN single point, 2 runs (6 atoms): 5 s (500 k-points) and 6 s (108 k-points, spin-polarised) on 4 vCPUs (AMD EPYC).", "Our DFT code, r²SCAN relaxation (6 atoms, 108 k-points, 5 steps): 7 s on 4 vCPUs (AMD EPYC).", "Our DFT code, r²SCAN single point with band energies, 3 runs (6 atoms, 108 k-points): from 4 s (bands at 21 k-points) to 6 s (bands at 72 k-points) on 4 vCPUs (AMD EPYC), summing to 15 s.", "Together these used 2.2 vCPU-minutes."]}}